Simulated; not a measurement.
{"material": "Fm-3m Co(100) on Pm-3m LaZn(100)", "family": "joints between two conductors", "design": {"substrate": "LaZn", "film": "Co Fm-3m", "fit": 1}, "method": "One abrupt interface between two stoichiometric slabs in vacuum, at 0 K, with the film strained to the substrate. Indices are on the axes of each space group's standard setting. Each crystal was relaxed beforehand in r²SCAN+rVV10 in VASP. The learned potential PET-MAD ranked its faces and endings, and with D3 chose the arrangement, and but for magnetic metals and some other magnets set the film's thinning and inner displacements and each slab's far face, which DFT holds as they are. r²SCAN+rVV10 in our DFT code (PAW, 480 eV, dipole correction) relaxed up to 6 Å on each side of the interface, and the same atoms of each slab alone, for up to three pairs of endings. The values are those of the pair with the highest work of separation less the cost of its two cuts, which is the potential's less what the bare slabs gain in DFT.", "check_against_measurements": {"summary": "The works were compared with published values for 30 pairs. The 6 pairs of solid elements, whose values rest on estimated surface energies, were 0.27 J/m² off (root mean square), but the 24 of a metal on a carbide, nitride or boride, mostly measured as liquid drops and then raised by 28% (the median by which the solid metals' calculated surface energies exceed their liquids' measured surface tensions), were 1.3 J/m² too high on average, and their differences hardly beat predicting none (1.15 against 1.26 J/m²). The work functions of 41 faces, nearly all of elements, were 0.31 eV off, and 0.11 eV too low on average. Works between other compounds, and the distance, are unchecked. About a fifth of the library was added after this comparison: most of its magnets, ordered alloys and semimetals, every crystal of over 24 atoms, and those with Pr, Nd or a noble gas.", "properties": {"work of separation": {"bar": "missed, with an error in a change of 1.18 J/m², against a bar of 0.45 and 1.44 for predicting no change", "least_change_taken_as_resolved": "1.45 J/m²"}, "contact potential": {"bar": "missed, with an error in a change of 0.41 eV, against a bar of 0.30 and 0.82 for predicting no change", "least_change_taken_as_resolved": "0.45 eV"}}}, "warnings": ["Nothing tests how far the two crystals would react in time, or whether this interface could be grown. Other faces, endings or oxygen contents can give very different values."], "caution": "Some of these results are doubtful; see the notes after them.", "substrate": {"formula": "LaZn", "space_group": "Pm-3m", "lattice_lengths_A": [3.736, 3.736, 3.736], "face": "(100)", "cells_in_the_ending": 1, "outer_planes_before_relaxing": "Zn, La at 1.9 Å", "on_the_relaxed_bare_face": "each element's outermost atom lies at a depth of 0.0 Å for Zn and 1.0 Å for La", "bare_work_function_eV": 4.03}, "film": {"formula": "Co", "space_group": "Fm-3m", "lattice_lengths_A": [3.502, 3.502, 3.502], "face": "(100)", "cells_in_the_ending": 1, "outer_planes_before_relaxing": "Co, Co at 1.8 Å", "note": "The lattice lengths are the unstrained crystal's, and the bare levels the strained film's.", "bare_work_function_eV": 4.5}, "fit": "9 cells of Co(100) on 4 of LaZn(100), with [01-1] along [010], in 55.8 Å² and 95 atoms; the film is strained by +0.6% and +0.6% in the plane and −0.6% along its normal", "values": {"work_of_separation_J_per_m2": 3.32, "shortest_distance_across_A": 2.4, "contact_potential_eV": 0.47}, "standard_errors": {}, "definitions": {"work_of_separation_J_per_m2": "The energy to part the interface into two relaxed slabs, with the film still strained.", "shortest_distance_across_A": "The shortest distance between an atom of the substrate and one of the film.", "contact_potential_eV": "The film's work function less the substrate's, on the bare faces that join."}, "search": ["the learned potential PET-MAD, with D3's dispersion, relaxed 32 placings of 2 pairs of endings, and has a work of separation of 4.27 J/m² for this one", "LaZn ends, before relaxing and in one cell of its face, in Zn, La at 1.9 Å", "the potential has no spin, and was given Ni in place of Co", "in the search, ferromagnetic Co kept its bulk's structure throughout"], "other_endings": ["in the same DFT with LaZn ending in La, Zn at 1.9 Å, which ranks 0.69 J/m² behind: contact potential +1.50 eV and work of separation 2.71 J/m², with a bare work function of 3.01 eV for LaZn and Co–La nearest across (its joined cell's furthest atom, of Co, moved 0.20 Å)"], "bonding": "shortest distance across 2.40 Å (Co–Zn, the film's atom first); contacts within 1.17 times their covalent radii and 0.7 Å of both atoms' shortest: Co–Zn 28.7 per nm² at 2.40–2.59 Å, Co–La 7.2 per nm² at 2.99 Å", "structure": {"cell_A": [[7.473, 0.0, 0.0], [0.0, 7.473, 0.0], [0.0, 0.0, 38.4]], "symbols": "La Zn La Zn La Zn La Zn La Zn La Zn La Zn La Zn La Zn La Zn La Zn La Zn La Zn La Zn La Zn La Zn Co Co Co Co Co Co Co Co Co Co Co Co Co Co Co Co Co Co Co Co Co Co Co Co Co Co Co Co Co Co Co Co Co Co Co Co Co Co Co Co Co Co Co Co Co Co Co Co Co Co Co Co Co Co Co Co Co Co Co Co Co Co Co", "substrate_atoms": 32, "positions_from_the_learned_potential_A": [[7.47, 7.46, 6.97], [1.87, 1.86, 8.59], [7.47, 7.47, 10.54], [1.87, 1.87, 12.34], [0.0, 0.0, 14.21], [2.17, 1.57, 16.36], [0.0, 0.0, 18.28], [1.32, 2.42, 19.35], [7.47, 3.73, 6.97], [1.87, 5.6, 8.59], [7.47, 3.74, 10.54], [1.87, 5.6, 12.34], [0.0, 3.74, 14.21], [2.17, 5.9, 16.36], [7.47, 3.73, 17.03], [1.32, 5.06, 19.34], [3.73, 7.46, 6.97], [5.61, 1.86, 8.59], [3.74, 7.47, 10.54], [5.6, 1.87, 12.34], [3.74, 0.0, 14.21], [5.3, 1.57, 16.35], [3.74, 0.0, 18.86], [6.16, 2.42, 19.35], [3.73, 3.73, 6.97], [5.61, 5.6, 8.59], [3.74, 3.74, 10.54], [5.6, 5.6, 12.34], [3.74, 3.74, 14.21], [5.31, 5.9, 16.35], [3.74, 3.74, 18.28], [6.16, 5.06, 19.35], [2.49, 1.25, 31.43], [3.74, 0.0, 29.69], [2.49, 1.25, 27.95], [3.74, 0.0, 26.21], [2.49, 1.25, 24.47], [3.74, 0.0, 22.73], [2.49, 1.25, 20.99], [4.98, 1.25, 31.43], [6.23, 0.0, 29.69], [4.98, 1.25, 27.95], [6.23, 0.0, 26.21], [4.98, 1.25, 24.47], [6.23, 0.0, 22.73], [4.98, 1.25, 20.99], [0.0, 1.25, 31.43], [1.25, 0.0, 29.69], [0.0, 1.25, 27.95], [1.25, 0.0, 26.21], [0.0, 1.25, 24.47], [1.25, 0.0, 22.73], [0.0, 1.25, 20.99], [2.49, 6.23, 31.43], [3.74, 4.98, 29.69], [2.49, 6.23, 27.95], [3.74, 4.98, 26.21], [2.49, 6.23, 24.47], [3.74, 4.98, 22.73], [2.49, 6.23, 20.99], [4.98, 6.23, 31.43], [6.23, 4.98, 29.69], [4.98, 6.23, 27.95], [6.23, 4.98, 26.21], [4.98, 6.23, 24.47], [6.23, 4.98, 22.73], [4.98, 6.23, 20.99], [0.0, 6.23, 31.43], [1.25, 4.98, 29.69], [0.0, 6.23, 27.95], [1.25, 4.98, 26.21], [0.0, 6.23, 24.47], [1.25, 4.98, 22.73], [0.0, 6.23, 20.99], [2.49, 3.74, 31.43], [3.74, 2.49, 29.69], [2.49, 3.74, 27.95], [3.74, 2.49, 26.21], [2.49, 3.74, 24.47], [3.74, 2.49, 22.73], [2.49, 3.74, 20.99], [4.98, 3.74, 31.43], [6.23, 2.49, 29.69], [4.98, 3.74, 27.95], [6.23, 2.49, 26.21], [4.98, 3.74, 24.47], [6.23, 2.49, 22.73], [4.98, 3.74, 20.99], [0.0, 3.74, 31.43], [1.25, 2.49, 29.69], [0.0, 3.74, 27.95], [1.25, 2.49, 26.21], [0.0, 3.74, 24.47], [1.25, 2.49, 22.73], [0.0, 3.74, 20.99]], "relaxed_positions_A": [[7.47, 7.46, 6.97], [1.87, 1.86, 8.59], [7.47, 7.47, 10.54], [1.87, 1.87, 12.34], [0.0, 0.0, 14.21], [2.18, 1.55, 16.32], [0.0, 0.0, 18.1], [1.35, 2.38, 19.35], [7.47, 3.73, 6.97], [1.87, 5.6, 8.59], [7.47, 3.74, 10.54], [1.87, 5.6, 12.34], [0.0, 3.74, 14.21], [2.18, 5.92, 16.32], [7.47, 3.74, 17.05], [1.35, 5.09, 19.35], [3.73, 7.46, 6.97], [5.61, 1.86, 8.59], [3.74, 7.47, 10.54], [5.6, 1.87, 12.34], [3.74, 0.0, 14.21], [5.29, 1.55, 16.32], [3.74, 0.0, 18.68], [6.12, 2.38, 19.35], [3.73, 3.73, 6.97], [5.61, 5.6, 8.59], [3.74, 3.74, 10.54], [5.6, 5.6, 12.34], [3.74, 3.74, 14.21], [5.29, 5.92, 16.32], [3.74, 3.74, 18.11], [6.12, 5.09, 19.35], [2.49, 1.25, 31.51], [3.74, 0.0, 29.77], [2.49, 1.25, 28.03], [3.74, 0.0, 26.29], [2.49, 1.25, 24.54], [3.74, 0.0, 22.84], [2.51, 1.23, 21.12], [4.98, 1.25, 31.51], [6.23, 0.0, 29.77], [4.98, 1.25, 28.03], [6.23, 0.0, 26.29], [4.98, 1.25, 24.54], [6.23, 0.0, 22.82], [4.96, 1.23, 21.12], [0.0, 1.25, 31.51], [1.25, 0.0, 29.77], [0.0, 1.25, 28.03], [1.25, 0.0, 26.29], [0.0, 1.25, 24.53], [1.25, 0.0, 22.82], [0.0, 1.22, 21.11], [2.49, 6.23, 31.51], [3.74, 4.98, 29.77], [2.49, 6.23, 28.03], [3.74, 4.98, 26.29], [2.49, 6.23, 24.54], [3.74, 4.99, 22.82], [2.51, 6.25, 21.12], [4.98, 6.23, 31.51], [6.23, 4.98, 29.77], [4.98, 6.23, 28.03], [6.23, 4.98, 26.29], [4.98, 6.23, 24.54], [6.23, 4.99, 22.81], [4.96, 6.25, 21.11], [0.0, 6.23, 31.51], [1.25, 4.98, 29.77], [0.0, 6.23, 28.03], [1.25, 4.98, 26.29], [0.0, 6.23, 24.53], [1.25, 4.99, 22.81], [0.0, 6.26, 21.11], [2.49, 3.74, 31.51], [3.74, 2.49, 29.77], [2.49, 3.74, 28.03], [3.74, 2.49, 26.29], [2.49, 3.74, 24.53], [3.74, 2.49, 22.82], [2.52, 3.74, 21.11], [4.98, 3.74, 31.51], [6.23, 2.49, 29.77], [4.98, 3.74, 28.03], [6.23, 2.49, 26.29], [4.99, 3.74, 24.53], [6.23, 2.49, 22.81], [4.96, 3.74, 21.11], [0.0, 3.74, 31.51], [1.25, 2.49, 29.77], [0.0, 3.74, 28.03], [1.25, 2.49, 26.29], [0.0, 3.74, 24.53], [1.25, 2.49, 22.81], [0.0, 3.74, 21.09]], "largest_force_eV_per_A": 0.048}, "notes_on_the_results": {"warnings": ["In the joined cell, through much of the slab of LaZn, some distances between neighbours have changed by about 0.6 Å beyond any strain, so it may no longer have the structure that is named."]}, "run_times": ["structure search with the learned potential PET-MAD and D3 (95 atoms): 74 s on 16 vCPUs (AMD EPYC).", "r²SCAN+rVV10 relaxation of a slab in our DFT code, 2 runs (95 atoms): 3,706 to 4,707 s each on 16 vCPUs (Intel Xeon).", "r²SCAN+rVV10 relaxation of a slab in our DFT code, 3 runs (32 to 95 atoms): 146 to 1,223 s each on 16 vCPUs (AMD EPYC, Intel Xeon).", "r²SCAN+rVV10 single point of a slab in our DFT code, 3 runs (32 to 95 atoms): 87 to 8,133 s each on 16 vCPUs (AMD EPYC, Intel Xeon).", "r²SCAN+rVV10 relaxation of a slab in our DFT code, 2 runs (63 to 95 atoms): 100 to 390 s each on 16 vCPUs (Intel Xeon).", "r²SCAN+rVV10 single point of a slab in our DFT code, 2 runs (63 to 95 atoms): 55 to 2,095 s each on 16 vCPUs (Intel Xeon)."]}